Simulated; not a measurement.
{"material": "amorphous SiO₂/largely crystalline HfO₂ with an oxide layer of 50% Ce and 50% Po", "family": "dipole layers between amorphous silica and largely crystalline hafnia", "design": {"dopant": "Ce", "codopant": "Po", "share": 50}, "added_cations_1e14_per_cm2": {"Ce": 3.63, "Po": 3.63}, "method": "Learned potentials made this structure. NEP89 quenched the two films, and PET-MAD relaxed them, and then, with every mass set to 25 u, melted the middle of the stack at 5000 K, held it at 3200 K for 4.5 ps, cooled it to 1400 K in 9 ps and then to 100 K, and relaxed it. r²SCAN at 500 eV (PAW, Γ point, dipole correction) then relaxed it for up to 12 steps, towards 0.12 eV/Å. Atoms tagged 0 stayed where the potentials put them, and those tagged 2 moved as one body. The undoped stacks' and crystalline oxides' values were calculated beforehand in the DFT code, with the same PAW files. A threshold shift is the vacuum step of a blank, which is the same stack with a layer of HfO₂, less this stack's.", "check_against_measurements": "This method missed its check: for six elements, differences between mean shifts were 0.32 V off, where 0.25 was allowed and predicting no change gives 0.44. That supports a large change's direction, and not its size. The other quantities are unchecked. No measured shift was compared for Ce. No measured shift was compared for Po.", "limits": "There is no silicon channel, gate metal or fixed charge, and the layer was put at the interface by hand. The potentials have no explicit long-range electrostatics. PET-MAD's energies favour large dipoles more than r²SCAN's do, so it probably exaggerates differences between layers. The slab's free faces can set its gap. The melt's height is fixed by an assumed volume for each oxide, which the added thickness mostly repeats.", "note": "This is one small glass. Its step scatters from glass to glass by 0.6 to 1.2 V, depending on the layer, so only the mean of many is a prediction. A state's shares are as the DFT code divides it among the atoms, and another division would give other shares.", "zero_of_the_shifts": "The blank only adds HfO₂ to HfO₂, which should shift nothing, yet its vacuum step lies 0.26 ± 0.05 V from that of the stack with no layer, for an unknown cause. So the zero of these shifts is unsure by about that much, and those from the blank were mostly more negative than the measured ones.", "threshold_shift_of_all_cells_V": {"mean": -0.741, "standard_error": 0.06, "cells": 122, "mean_from_the_stack_with_no_layer": -0.474}, "r2SCAN": {"vacuum_step_hafnia_less_silica_eV": -0.848, "slab_gap_eV": 0.713, "highest_filled_state_shares": {"O": 0.96, "Si": 0.0, "Hf": 0.04, "Po": 0.0, "Ce": 0.0}, "lowest_empty_state_shares": {"O": 0.03, "Si": 0.0, "Hf": 0.0, "Po": 0.0, "Ce": 0.97}, "threshold_shift_V": 0.08, "largest_force_left_eV_per_angstrom": 0.082, "dopants": {"Ce": {"effective_coordination_number": 4.28, "oxygen_bond_angstrom": 2.189, "share_of_its_oxygens_on_Si": 0.4, "share_of_its_oxygens_on_Hf": 0.53}, "Po": {"effective_coordination_number": 3.89, "oxygen_bond_angstrom": 2.097, "share_of_its_oxygens_on_Si": 0.44, "share_of_its_oxygens_on_Hf": 0.56}}, "Si_O_Si_bridges": 40, "oxygens_on_one_Si": 16, "O_O_bonds": 0}, "structure_from_the_learned_potentials": {"cell_angstrom": [10.5, 10.5, 30.0], "elements": "O Si Si O O Si Si O O Si O O O O O O Si Si O O O O O Si O O O O O Si O O Si Si Si O O O O O Si O Si O O Si O Si O O O O O O Si Si Si O Si O Si O O O O O Si Si Si O O O O O Hf O O O O O Hf O Hf O Hf O O O O Hf O O O O O Hf O Hf Hf O Hf O O Hf Hf O O O O Hf O O Hf O O Hf Hf O Hf Hf O Hf Hf O O O Hf O O O O Hf O Hf O O Hf Hf O O O O O O O Po Po O O Ce O O Po O O O O O Ce O O Po Ce O O O Ce O", "tags": "100010010110110111110011000011111010011100101100100110011100101100100111222212212121221211222221122221211212112212211212111111212112211222111111111111111111111111111111", "positions_angstrom": [[3.491, 4.311, 9.796], [0.858, 0.258, 6.718], [0.683, 7.931, 6.37], [0.767, 7.976, 8.001], [2.012, 10.038, 18.837], [5.648, 7.048, 6.625], [1.409, 3.101, 6.783], [8.38, 2.522, 10.861], [6.904, 7.275, 5.573], [3.528, 9.91, 18.165], [1.527, 2.648, 10.835], [8.52, 2.298, 8.246], [5.854, 1.314, 20.939], [2.146, 9.413, 13.375], [2.857, 6.079, 8.09], [1.394, 6.359, 13.374], [2.446, 5.473, 12.515], [4.822, 1.378, 10.598], [6.482, 9.202, 9.689], [1.939, 8.791, 10.231], [10.346, 3.455, 6.525], [1.143, 9.414, 5.836], [7.582, 3.513, 13.278], [9.633, 9.101, 11.12], [4.306, 6.373, 5.969], [8.108, 4.556, 7.024], [7.948, 8.412, 7.657], [8.141, 2.042, 5.773], [8.146, 9.487, 11.693], [7.485, 2.49, 9.511], [10.075, 3.032, 12.724], [2.14, 5.999, 10.974], [8.643, 3.552, 12.067], [8.178, 8.204, 6.037], [6.805, 8.641, 11.174], [1.36, 10.481, 8.241], [1.685, 6.778, 5.842], [3.737, 1.851, 9.491], [4.23, 10.354, 10.811], [10.044, 5.115, 14.888], [8.206, 0.493, 6.326], [6.148, 6.028, 7.773], [1.16, 2.734, 12.395], [6.993, 0.261, 7.421], [4.028, 5.49, 12.836], [0.883, 6.043, 14.884], [1.627, 2.932, 8.37], [8.802, 3.104, 6.849], [9.883, 9.497, 9.592], [5.395, 8.51, 7.354], [6.852, 3.969, 9.275], [6.284, 1.445, 9.825], [4.266, 7.1, 10.043], [9.749, 0.4, 6.84], [2.838, 5.842, 6.496], [2.599, 2.954, 9.64], [8.616, 6.388, 10.742], [8.912, 5.05, 11.555], [6.639, 9.308, 8.09], [1.596, 1.596, 6.15], [0.847, 10.388, 13.288], [2.412, 4.269, 6.21], [7.196, 7.073, 11.134], [7.55, 4.754, 18.871], [9.667, 7.594, 5.847], [8.064, 9.692, 5.331], [3.2, 5.906, 9.679], [0.899, 9.18, 9.092], [7.376, 5.182, 8.342], [8.5, 6.019, 9.171], [1.67, 10.048, 15.957], [4.861, 2.274, 11.939], [4.64, 6.546, 22.857], [4.31, 8.295, 24.668], [3.161, 10.046, 24.242], [7.119, 4.796, 24.622], [6.543, 10.44, 18.05], [9.563, 8.298, 24.665], [7.161, 10.049, 22.662], [10.284, 0.297, 17.674], [0.498, 1.296, 23.136], [8.48, 9.984, 20.062], [5.754, 4.795, 23.144], [8.321, 8.989, 15.767], [3.164, 3.045, 24.24], [1.866, 4.801, 24.618], [10.04, 8.318, 18.035], [7.167, 6.54, 22.66], [1.469, 1.384, 13.211], [10.288, 9.832, 19.56], [4.637, 3.046, 22.849], [4.636, 10.048, 22.858], [9.889, 6.549, 22.852], [1.865, 1.296, 24.608], [9.562, 4.801, 24.669], [1.428, 1.357, 17.108], [7.305, 3.654, 16.291], [8.417, 6.546, 24.245], [5.752, 1.298, 23.147], [9.56, 1.292, 24.664], [8.416, 3.047, 24.25], [7.845, 1.271, 15.276], [1.912, 3.05, 22.656], [1.486, 3.02, 20.344], [6.493, 9.999, 20.139], [7.168, 3.046, 22.664], [5.904, 9.778, 15.509], [9.888, 3.05, 22.86], [4.796, 4.73, 15.802], [6.474, 5.268, 17.211], [9.882, 10.046, 22.847], [7.121, 8.295, 24.614], [6.758, 8.451, 17.026], [1.912, 10.043, 22.655], [1.916, 6.545, 22.656], [4.752, 3.104, 20.315], [1.624, 6.557, 20.378], [4.306, 1.3, 24.668], [2.679, 10.35, 20.784], [3.164, 6.545, 24.243], [3.793, 8.627, 17.219], [10.261, 9.284, 16.179], [5.211, 6.706, 20.112], [0.688, 4.812, 21.093], [9.744, 6.302, 19.736], [3.374, 7.52, 14.921], [0.503, 4.8, 23.141], [3.204, 1.699, 20.724], [1.869, 8.298, 24.612], [4.339, 9.961, 19.562], [0.796, 8.452, 20.823], [8.416, 10.045, 24.244], [7.118, 1.3, 24.623], [3.68, 6.279, 16.557], [5.808, 8.386, 21.151], [4.309, 4.792, 24.663], [0.502, 8.299, 23.137], [5.75, 8.297, 23.144], [1.648, 6.478, 18.385], [7.998, 6.678, 17.076], [5.664, 4.834, 20.974], [1.787, 2.641, 18.457], [5.02, 2.011, 14.843], [0.763, 0.885, 20.778], [2.027, 5.39, 15.806], [3.514, 9.466, 15.11], [8.764, 4.558, 20.453], [9.746, 7.478, 11.176], [0.368, 7.425, 15.647], [9.102, 3.205, 15.17], [0.396, 2.401, 15.832], [6.371, 7.943, 18.906], [10.076, 6.277, 17.699], [5.698, 6.999, 16.239], [5.766, 8.913, 12.362], [4.759, 5.8, 18.319], [9.915, 3.217, 19.563], [3.4, 7.384, 20.357], [7.457, 10.168, 14.151], [0.165, 10.034, 11.883], [10.098, 10.212, 14.31], [3.591, 8.556, 11.452], [5.923, 1.662, 16.831], [5.364, 2.92, 18.434], [2.102, 3.914, 12.96], [3.082, 4.263, 20.256], [5.028, 3.684, 13.715], [3.629, 0.734, 17.201]]}, "structure_after_r2SCAN": {"cell_angstrom": [10.5, 10.5, 30.0], "elements": "O Si Si O O Si Si O O Si O O O O O O Si Si O O O O O Si O O O O O Si O O Si Si Si O O O O O Si O Si O O Si O Si O O O O O O Si Si Si O Si O Si O O O O O Si Si Si O O O O O Hf O O O O O Hf O Hf O Hf O O O O Hf O O O O O Hf O Hf Hf O Hf O O Hf Hf O O O O Hf O O Hf O O Hf Hf O Hf Hf O Hf Hf O O O Hf O O O O Hf O Hf O O Hf Hf O O O O O O O Po Po O O Ce O O Po O O O O O Ce O O Po Ce O O O Ce O", "tags": "100010010110110111110011000011111010011100101100100110011100101100100111222212212121221211222221122221211212112212211212111111212112211222111111111111111111111111111111", "positions_angstrom": [[3.505, 4.314, 9.774], [0.858, 0.258, 6.718], [0.683, 7.931, 6.37], [0.767, 7.976, 8.001], [2.312, 10.085, 18.891], [5.648, 7.048, 6.625], [1.409, 3.101, 6.783], [8.39, 2.518, 10.875], [6.904, 7.275, 5.573], [3.832, 9.954, 18.248], [1.553, 2.646, 10.818], [8.52, 2.298, 8.246], [6.154, 1.318, 21.036], [2.364, 9.418, 13.414], [2.857, 6.079, 8.09], [1.579, 6.354, 13.48], [2.551, 5.434, 12.559], [4.853, 1.389, 10.618], [6.515, 9.178, 9.698], [1.946, 8.802, 10.232], [10.346, 3.455, 6.525], [1.143, 9.414, 5.836], [7.673, 3.494, 13.328], [9.672, 9.036, 11.157], [4.306, 6.373, 5.969], [8.108, 4.556, 7.024], [7.948, 8.412, 7.657], [8.141, 2.042, 5.773], [8.173, 9.402, 11.735], [7.496, 2.496, 9.517], [10.132, 2.979, 12.727], [2.224, 5.997, 11.034], [8.701, 3.522, 12.091], [8.178, 8.204, 6.037], [6.815, 8.585, 11.18], [1.36, 10.481, 8.241], [1.685, 6.778, 5.842], [3.764, 1.853, 9.506], [4.287, 10.369, 10.864], [10.285, 5.08, 15.03], [8.206, 0.493, 6.326], [6.148, 6.028, 7.773], [1.22, 2.705, 12.379], [6.993, 0.261, 7.421], [4.13, 5.4, 12.884], [1.121, 6.024, 15.009], [1.627, 2.932, 8.37], [8.802, 3.104, 6.849], [9.905, 9.515, 9.652], [5.395, 8.51, 7.354], [6.852, 3.969, 9.275], [6.308, 1.441, 9.832], [4.291, 7.104, 10.036], [9.749, 0.4, 6.84], [2.838, 5.842, 6.496], [2.621, 2.956, 9.622], [8.644, 6.342, 10.738], [8.957, 5.017, 11.571], [6.639, 9.308, 8.09], [1.596, 1.596, 6.15], [1.018, 10.318, 13.326], [2.412, 4.269, 6.21], [7.228, 7.02, 11.145], [7.84, 4.81, 19.023], [9.667, 7.594, 5.847], [8.064, 9.692, 5.331], [3.23, 5.914, 9.682], [0.899, 9.18, 9.092], [7.376, 5.182, 8.342], [8.522, 5.992, 9.167], [1.958, 10.019, 16.053], [4.922, 2.292, 11.955], [4.956, 6.565, 22.968], [4.626, 8.315, 24.778], [3.477, 10.065, 24.352], [7.434, 4.815, 24.732], [6.766, 10.44, 18.086], [9.879, 8.318, 24.776], [7.477, 10.068, 22.773], [10.568, 0.311, 17.762], [0.813, 1.315, 23.246], [8.749, 10.009, 20.099], [6.07, 4.814, 23.254], [8.584, 9.022, 15.917], [3.48, 3.065, 24.35], [2.182, 4.82, 24.728], [10.342, 8.328, 18.16], [7.483, 6.559, 22.771], [1.552, 1.339, 13.151], [10.575, 9.872, 19.669], [4.953, 3.065, 22.959], [4.952, 10.068, 22.968], [10.204, 6.569, 22.963], [2.181, 1.315, 24.718], [9.878, 4.82, 24.779], [1.723, 1.363, 17.201], [7.621, 3.622, 16.449], [8.733, 6.566, 24.356], [6.068, 1.317, 23.257], [9.876, 1.311, 24.774], [8.731, 3.066, 24.361], [8.065, 1.275, 15.296], [2.228, 3.069, 22.766], [1.767, 3.032, 20.448], [6.762, 10.015, 20.235], [7.483, 3.066, 22.774], [6.153, 9.662, 15.486], [10.204, 3.069, 22.97], [5.066, 4.656, 15.912], [6.77, 5.247, 17.357], [10.198, 10.065, 22.958], [7.437, 8.315, 24.724], [6.986, 8.419, 17.121], [2.228, 10.062, 22.765], [2.232, 6.565, 22.766], [5.039, 3.108, 20.448], [1.914, 6.581, 20.505], [4.622, 1.32, 24.778], [2.959, 10.35, 20.886], [3.48, 6.564, 24.354], [4.141, 8.687, 17.29], [10.559, 9.272, 16.308], [5.505, 6.713, 20.236], [0.98, 4.834, 21.196], [9.982, 6.342, 19.893], [3.593, 7.491, 15.051], [0.819, 4.819, 23.251], [3.491, 1.697, 20.821], [2.184, 8.317, 24.723], [4.626, 9.976, 19.653], [1.119, 8.497, 20.914], [8.731, 10.065, 24.354], [7.434, 1.32, 24.733], [3.966, 6.205, 16.653], [6.11, 8.402, 21.246], [4.624, 4.811, 24.773], [0.817, 8.319, 23.248], [6.066, 8.316, 23.254], [1.895, 6.443, 18.507], [8.269, 6.676, 17.169], [5.963, 4.837, 21.084], [2.036, 2.652, 18.545], [5.259, 1.978, 14.912], [1.051, 0.891, 20.869], [2.282, 5.357, 15.898], [3.788, 9.422, 15.199], [9.047, 4.594, 20.598], [9.789, 7.418, 11.156], [0.609, 7.399, 15.774], [9.357, 3.168, 15.226], [0.676, 2.367, 15.883], [6.637, 7.936, 18.992], [10.334, 6.298, 17.87], [5.95, 6.945, 16.331], [5.74, 8.812, 12.337], [5.039, 5.791, 18.428], [10.176, 3.246, 19.702], [3.694, 7.387, 20.456], [7.752, 10.097, 14.242], [0.202, 9.875, 12.016], [10.335, 10.189, 14.438], [3.606, 8.57, 11.441], [6.183, 1.706, 16.926], [5.672, 2.946, 18.554], [2.115, 3.898, 12.966], [3.373, 4.255, 20.357], [5.23, 3.651, 13.764], [3.927, 0.774, 17.271]]}, "run_times": ["melt and quench of 2 cells with the learned potential PET-MAD, 64 runs (168 atoms): 2,161 to 6,933 s each on 4 vCPUs (AMD EPYC, Intel Xeon).", "r²SCAN relaxation, 127 runs (168 atoms): 713 to 6,654 s each on 16 vCPUs (AMD EPYC, Intel Xeon).", "HSE06 single point, 4 runs (168 atoms): 959 to 1,657 s each on 16 vCPUs (AMD EPYC, Intel Xeon).", "r²SCAN relaxation, with no result as it passed its time limit: 21,604 s on 16 vCPUs (Intel Xeon)."]}